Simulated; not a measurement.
{"formula": "Hf3N4", "space_group": "R-3m", "property": "electric field gradients and quadrupole couplings", "method": {"name": "r²SCAN", "program": "dft", "known_error": "In our tests on 74 crystals, 83 quadrupole couplings of various elements lay typically 10% from the measured ones, and within 25% four times in five, though small ones can be far off."}, "notes": ["The gradients are for atoms at rest. Vzz is the tensor's principal value of largest size. A coupling is the size of eQVzz/h, for the isotope's tabulated quadrupole moment Q (Stone, IAEA, INDC(NDS)-0833, 2021). A site's number counts its element's sites in the structure's order.", "Spin–orbit coupling is left out, which can move the gradients at and beside Hf. In our tests it moved some heavy elements' by next to nothing, and Bi's in Bi₂Se₃ by over half.", "The remaining notes are on the crystal's structure and ground state.", "The gap in r²SCAN is typically 20 to 30% too narrow, by our tests."], "caution": "The crystal's structure or ground state is in some doubt; see the notes after the results.", "values": {"sites": {"Hf1": {"Vzz_1e21_V_per_m2": 16.7, "asymmetry": 0.0, "isotope": "177Hf", "quadrupole_coupling_size_MHz": 1362, "highest_NQR_line_MHz": 292}, "Hf2": {"Vzz_1e21_V_per_m2": 31.6, "asymmetry": 0.0, "isotope": "177Hf", "quadrupole_coupling_size_MHz": 2576, "highest_NQR_line_MHz": 552}, "N1": {"Vzz_1e21_V_per_m2": 0.83, "asymmetry": 0.0, "Vzz_axis": "along c (towards a neighbouring Hf)", "isotope": "14N", "quadrupole_coupling_size_MHz": 0.412, "highest_NQR_line_MHz": 0.309}, "N2": {"Vzz_1e21_V_per_m2": -0.9, "asymmetry": 0.0, "Vzz_axis": "along c", "isotope": "14N", "quadrupole_coupling_size_MHz": 0.445, "highest_NQR_line_MHz": 0.334}}}, "structure": {"cell": {"a": 3.395, "c": 25.241}, "sites": [["Hf", "3a", 0, 0, 0], ["Hf", "6c", 0, 0, 0.2219], ["N", "6c", 0, 0, 0.1322], ["N", "6c", 0, 0, 0.3781]], "relaxed_in": "r²SCAN", "starting_structure": "a calculated one from the Alexandria database"}, "ground_state": {"method": "r²SCAN", "program": "dft", "energy_above_hull_meV_per_atom": 79, "magnetic_order": "none"}, "notes_on_the_results": {"notes": ["By Löwdin's projections, N1's p orbital along the axis of Vzz holds 1.40 electrons, and the two across it 1.43 each on average; N2's p orbital along the axis of Vzz holds 1.45 electrons, and the two across it 1.43 each on average. These counts move charge from anions to cations, so they compare only between sites with like neighbours, and to about 0.03 electron. In our tests an imbalance of under 0.2 electron followed the gradient poorly.", "The remaining notes are on the crystal's structure and ground state.", "The crystal lies 79 meV per atom above another structure of this formula, one from OQMD in space group C2/m."]}, "run_times": {"this_property": ["r²SCAN single point with electric field gradients (7 atoms, 578 k-points): 12 s on 4 vCPUs (AMD EPYC).", "r²SCAN single point (7 atoms, 578 k-points): 14 s on 4 vCPUs (AMD EPYC).", "Together these used 1.7 vCPU-minutes."]}}